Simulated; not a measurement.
{"formula": "Zr3PN6", "space_group": "Cmc2_1", "property": "Bader charges", "method": {"name": "r²SCAN, with Bader's analysis of the density", "program": "our DFT code", "known_error": "In our tests on over 100 crystals, our DFT code's and VASP's mean charges of an element differed by 0.01 e in the median, and by about 0.3 e at most, in perchlorates, where our DFT code's match a calculation with all the electrons."}, "notes": ["Sites are numbered by element in the order of the structure's list, and are given only where an element's atoms differ by 0.05 e or more.", "A Bader charge is not an oxidation state: in a salt it's usually smaller, and in an alloy it also counts how the atoms share the space.", "Our own script averages the atoms' charges, and gives any maximum of the density on a bond between two like atoms of a non-metal or metalloid to those atoms.", "Electrons between the atoms, as in an electride, count as an atom's unless the density has a maximum there."], "values": {"mean_charges_e": {"Zr": 2.45, "P": 3.54, "N": -1.82}, "charges_of_unlike_sites_e": {"N1": -2.02, "N2": -1.96, "N3": -1.97, "N4": -1.5}, "mean_basin_volumes_Å3": {"Zr": 10.6, "P": 3.6, "N": 13.4}}, "structure": {"cell": {"a": 8.681, "b": 10.865, "c": 4.92}, "sites": [["Zr", "4a", 0, 0.1071, 0], ["Zr", "8b", 0.1873, 0.392, 0.048], ["P", "4a", 0, 0.3039, 0.5939], ["N", "4a", 0, 0.2897, 0.2663], ["N", "4a", 0, 0.4457, 0.7194], ["N", "8b", 0.1504, 0.2399, 0.7408], ["N", "8b", 0.1601, 0.0111, 0.2861]], "relaxed_in": "r²SCAN", "starting_structure": "a calculated one from the Alexandria database"}, "ground_state": {"method": "r²SCAN", "program": "our DFT code", "energy_above_hull_meV_per_atom": 72, "magnetic_order": "none"}, "run_times": {"this_property": ["Our DFT code, r²SCAN single point with Bader charges (20 atoms, 360 k-points): 24 s on 16 vCPUs (AMD EPYC)."]}}